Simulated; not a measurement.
{"formula": "CoRhTiSe4", "space_group": "Cm", "property": "band gap and magnetic moments under pressure", "method": {"name": "r²SCAN, from cells of slightly less and more volume with the shape and atoms relaxed, at 0 K", "program": "dft", "known_error": "In our tests of r²SCAN on nine mostly stiff crystals without moments, the gap's dE/d ln V was on average 1.0 eV from the measured one and its dE/dP 7 meV per GPa, though a soft crystal's error per GPa can be many times that, and those tests say nothing of a magnet's slopes."}, "notes": ["The remaining notes are on the crystal's structure and ground state.", "r²SCAN's large moments can open a gap in a chalcogenide or pnictide of Fe, Co or Ni that is really a metal, as FeSe is, though a real gap may also be over twice as wide.", "r²SCAN can choose the wrong magnetic order, or give one to a crystal that really has none.", "r²SCAN puts the magnetic metals Cr, Fe and Co too low in energy beside many of their compounds, so this crystal's energy above the hull may be too high."], "caution": "Some of these results are doubtful; see the notes after them.", "structure": {"cell": {"a": 13.303, "b": 3.647, "c": 6.089, "beta": 117.6}, "sites": [["Co", "2a", 0, 0, 0], ["Rh", "2a", 0.2838, 0, 0.2926], ["Ti", "2a", 0.7711, 0, 0.6916], ["Se", "2a", 0.1369, 0, 0.4398], ["Se", "2a", 0.3861, 0, 0.0287], ["Se", "2a", 0.667, 0, 0.9903], ["Se", "2a", 0.9167, 0, 0.5502]], "relaxed_in": "r²SCAN", "starting_structure": "a calculated one from the Open Quantum Materials Database"}, "values": {"gap_slope_with_pressure_meV_per_GPa": -27.7, "gap_slope_with_log_volume_eV": 1.61, "least_direct_gap_slope_with_log_volume_eV": 0.76, "log_moment_slope_with_log_volume": 0.29, "hydrostatic_bulk_modulus_GPa": 58.1}, "ground_state": {"method": "r²SCAN", "program": "dft", "energy_above_hull_meV_per_atom": 12, "band_gap_eV": 0.19, "magnetic_order": "antiferromagnetic", "kind_of_order_is_decided_in_this_method": false}, "notes_on_the_results": {"notes": ["With 1% less and more volume (steps of 0.01 in ln V), and the shape and atoms relaxed, in the same magnetic order, the pressure changes by +0.62 and −0.55 GPa, which is a bulk modulus of 58.1 GPa. Each 1% of volume changes a by 0.62%, b by 0.34% and c by 0.12%, and the angles too.", "The r²SCAN gap changes by −15 meV when squeezed and by +17 meV when stretched, so dE/d ln V is 1.61 eV and dE/dP is −27.7 meV per GPa.", "The least direct gap changes by −7 meV when squeezed and by +9 meV when stretched, so its dE/d ln V is 0.76 eV and its dE/dP is −13.1 meV per GPa.", "The integral of the spin density's size, which is 0.31 μB per atom, changes by −0.31% when squeezed and by +0.28% when stretched, so d ln m/d ln V is 0.29.", "In this method a strain lowers the structure's energy, so it is mechanically unstable, and these results are for it with its symmetry kept.", "A slope of under 1 eV in the volume is within the method's error, so even its sign is unsure."]}, "run_times": {"this_property": ["r²SCAN relaxation in a fixed cell, 9 runs (14 atoms, 180 k-points, spin-polarised): from 38 s (1 step) to 2.4 min (6 steps) on 16 vCPUs (AMD EPYC), summing to 14 min.", "r²SCAN single point with band energies, 3 runs (14 atoms, 180 k-points, bands at 149 k-points, spin-polarised): 39 to 57 s each on 16 vCPUs (AMD EPYC), summing to 2.4 min.", "Together these used 4.4 vCPU-hours."]}}